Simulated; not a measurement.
{"formula": "Sr2MnZrS5", "space_group": "Cmc2_1", "property": "band gap and magnetic moments under pressure", "method": {"name": "r²SCAN, from cells of slightly less and more volume with the shape and atoms relaxed, at 0 K", "program": "dft", "known_error": "In our tests of r²SCAN on nine mostly stiff crystals without moments, the gap's dE/d ln V was on average 1.0 eV from the measured one and its dE/dP 7 meV per GPa, though a soft crystal's error per GPa can be many times that, and those tests say nothing of a magnet's slopes."}, "notes": ["The remaining notes are on the crystal's structure and ground state.", "r²SCAN can choose the wrong magnetic order, or give one to a crystal that really has none."], "caution": "The crystal's structure or ground state is in some doubt; see the notes after the results.", "values": {"gap_slope_with_pressure_meV_per_GPa": -111, "gap_slope_with_log_volume_eV": 4.7, "least_direct_gap_slope_with_log_volume_eV": 3.84, "log_moment_slope_with_log_volume": 0.12, "hydrostatic_bulk_modulus_GPa": 42.4}, "structure": {"cell": {"a": 3.927, "b": 17.093, "c": 12.513}, "sites": [["Sr", "4a", 0, 0.102, 0], ["Sr", "4a", 0, 0.127, 0.3634], ["Mn", "4a", 0, 0.4418, 0.2301], ["Zr", "4a", 0, 0.2127, 0.6528], ["S", "4a", 0, 0.062, 0.6238], ["S", "4a", 0, 0.2803, 0.014], ["S", "4a", 0, 0.3033, 0.2914], ["S", "4a", 0, 0.3581, 0.6743], ["S", "4a", 0, 0.501, 0.3972]], "relaxed_in": "r²SCAN", "starting_structure": "a calculated one from the Alexandria database"}, "ground_state": {"method": "r²SCAN", "program": "dft", "energy_above_hull_meV_per_atom": 19, "band_gap_eV": 1.05, "magnetic_order": "antiferromagnetic"}, "notes_on_the_results": {"notes": ["With 2% less and more volume (steps of 0.02 in ln V), and the shape and atoms relaxed, in the same magnetic order, the pressure changes by +0.92 and −0.78 GPa, which is a bulk modulus of 42.4 GPa. Each 1% of volume changes a by 0.19%, b by 0.22% and c by 0.59%.", "The r²SCAN gap changes by −96 meV when squeezed and by +93 meV when stretched, so dE/d ln V is 4.70 eV and dE/dP is −110.9 meV per GPa.", "The least direct gap changes by −75 meV when squeezed and by +79 meV when stretched, so its dE/d ln V is 3.84 eV and its dE/dP is −90.7 meV per GPa.", "The integral of the spin density's size, which is 0.54 μB per atom, changes by −0.25% when squeezed and by +0.24% when stretched, so d ln m/d ln V is 0.12.", "The remaining notes are on the crystal's structure and ground state.", "Without a U, the gap in r²SCAN of a compound with moments on an open d shell can be several times too narrow."]}, "run_times": {"this_property": ["r²SCAN relaxation in a fixed cell, 9 runs (36 atoms, 48 k-points, spin-polarised): from 59 s to 3.5 min (both of those: 5 steps) on 16 vCPUs, summing to 21 min.", "r²SCAN single point with band energies, 3 runs (36 atoms, 48 k-points, spin-polarised): from 79 s (bands at 23 k-points) to 2.6 min (bands at 24 k-points) on 16 vCPUs (Intel Xeon), summing to 5.7 min.", "Together these used 7.0 vCPU-hours."]}}